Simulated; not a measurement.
{"material": "amorphous CaO on InAlAs₂", "family": "amorphous insulators on silicon, germanium and other cubic channels", "design": {"channel": "InAlAs2", "host": "Ca", "guest": null, "share": 0.3, "nitrogen": 0}, "what": "one periodic stack of amorphous CaO and InAlAs₂(001), with two interfaces", "formula": "Al24Ca77In24As40O89", "method": "A stack is periodic, with two abrupt interfaces on InAlAs₂(001), and has no native oxide, interlayer, hydrogen or fixed charge. Both of the channel's faces end in Al and In. The insulator has just enough extra anions to take the electrons of the faces' cut bonds. The channel is an unstrained, ordered cell of eight atoms, and not a random alloy. The insulator was melted and quenched between the faces by the learned potential PET-MAD, with every mass set to 25 u, under restraints that keep the channel whole, its back bonds free of anions, the anions apart and the film unpolarised. Then r²SCAN relaxed it for up to about eight steps at one k-point, with the channel's inner planes held, and lined up the two sides by the potentials at their atoms. The insulator's edges are medians over 6 cells of the glass alone, which PET-MAD quenched and r²SCAN relaxed. They are from PBE0 with 1/ε∞ of exact exchange, in one snapshot of PET-MAD's zero-point and 300 K vibrations. The channel's edges are HSE06's at r²SCAN's lattice, with the valence edge raised as spin–orbit coupling raises r²SCAN's. The code is our DFT code, but for the channel's lattice and spin–orbit shift and the glass's ε∞, which are VASP's.", "check_against_measurements": {"summary": "This method failed its check, against internal photoemission from one group on 12 channels and photoemission from seven groups on silicon. Between channels, a change in the insulator's conduction edge over the channel's valence edge was 0.68 eV off (root mean square), where 0.5 was allowed and predicting no change gives 0.70. A change of insulator was 0.69 eV off for electrons, against 0.64, and 0.87 for holes, against 0.92. Without silica, both were about twice as far off as predicting no change. Against internal photoemission, the conduction edges of insulators other than silica lay 0.5 eV too low on silicon, on average, and 0.5 eV too high on germanium. Barriers for holes were 0.7 eV too high on average, and Al₂O₃'s and HfO₂'s on silicon 0.9 to 2.3 eV too high. Nine of the alloy channels weren't compared, SiGe among them. The channel's gap, which the barrier for electrons subtracts, is unchecked, as are the density, the permittivity and the bonds.", "properties": {}}, "caveats": ["The potential feels no long-range field, and it sets where the ions near the interface end up, and so the interface's dipole. Melting eight pairs again in r²SCAN moved their mean barriers by up to 0.7 eV, and the standard errors leave that out.", "A stack has a gap if r²SCAN gives it over 0.3 eV at its one k-point. The others are averaged in, and the mean is unsound if they are the majority.", "By our own rule, a cell is partly crystallised if its cations' strongest Bragg peak is over half a perfect crystal's. Glassy ones have 0.15 to 0.4 of it, and some lie between.", "The hybrid's gaps of these glasses can miss those of real films by about 2 eV either way. Silica's is 9.9 eV against a measured 8.9 (Afanas'ev and Stesmans, 2000)."], "this_stack": {"electron_barrier_ev": 1.019, "hole_barrier_ev": 2.388, "r2scan_gap_at_one_k_point_ev": 1.786}, "mean_of_all_stacks": {"electron_barrier_ev": 1.301, "hole_barrier_ev": 2.106, "percent_with_a_gap": 100.0}, "partly_crystallised": false, "strongest_bragg_peak_of_the_cations": 0.443, "mean_atom_of_the_channel_faces": {"bonds_to_insulator_anions": 2.312, "bonds_to_insulator_cations": 0.062, "bonds_along_the_face": 0.0, "share_with_under_four_bonds": 0.0}, "largest_force_left_ev_angstrom": 0.069, "quench_ps": 14.1, "structure_from_learned_potential": {"lattice_angstrom": [[11.771, 0.0, 0.0], [0.0, 11.771, 0.0], [0.0, 0.0, 36.508]], "sites_fractional": [["Al", 0.9789, 0.0048, 0.4057], ["In", 0.2738, 0.2805, 0.3975], ["Al", 0.0271, 0.5408, 0.4037], ["In", 0.2519, 0.7486, 0.4033], ["Al", 0.5425, 0.0086, 0.4256], ["In", 0.7387, 0.2307, 0.4014], ["Al", 0.4962, 0.4786, 0.4059], ["In", 0.7732, 0.7978, 0.4042], ["As", 0.1095, 0.3836, 0.363], ["As", 0.3978, 0.1249, 0.3669], ["As", 0.1188, 0.8877, 0.3669], ["As", 0.3963, 0.6252, 0.3644], ["As", 0.6241, 0.3794, 0.3635], ["As", 0.887, 0.1269, 0.36], ["As", 0.6046, 0.884, 0.3664], ["As", 0.8921, 0.6457, 0.364], ["Al", 0.0036, 0.2534, 0.3216], ["In", 0.2584, 0.0106, 0.3241], ["Al", 0.0078, 0.7578, 0.3226], ["In", 0.2546, 0.5058, 0.3228], ["Al", 0.5001, 0.2495, 0.3234], ["In", 0.7446, 0.9964, 0.3226], ["Al", 0.505, 0.7538, 0.3234], ["In", 0.7601, 0.5112, 0.3234], ["As", 0.1142, 0.125, 0.2821], ["As", 0.3858, 0.375, 0.2821], ["As", 0.1142, 0.625, 0.2821], ["As", 0.3858, 0.875, 0.2821], ["As", 0.6142, 0.125, 0.2821], ["As", 0.8858, 0.375, 0.2821], ["As", 0.6142, 0.625, 0.2821], ["As", 0.8858, 0.875, 0.2821], ["Al", 0.0, 0.0, 0.2418], ["In", 0.25, 0.25, 0.2418], ["Al", 0.0, 0.5, 0.2418], ["In", 0.25, 0.75, 0.2418], ["Al", 0.5, 0.0, 0.2418], ["In", 0.75, 0.25, 0.2418], ["Al", 0.5, 0.5, 0.2418], ["In", 0.75, 0.75, 0.2418], ["As", 0.1142, 0.375, 0.2015], ["As", 0.3858, 0.125, 0.2015], ["As", 0.1142, 0.875, 0.2015], ["As", 0.3858, 0.625, 0.2015], ["As", 0.6142, 0.375, 0.2015], ["As", 0.8858, 0.125, 0.2015], ["As", 0.6142, 0.875, 0.2015], ["As", 0.8858, 0.625, 0.2015], ["Al", 0.0, 0.25, 0.1612], ["In", 0.25, 0.0, 0.1612], ["Al", 0.0, 0.75, 0.1612], ["In", 0.25, 0.5, 0.1612], ["Al", 0.5, 0.25, 0.1612], ["In", 0.75, 0.0, 0.1612], ["Al", 0.5, 0.75, 0.1612], ["In", 0.75, 0.5, 0.1612], ["As", 0.1142, 0.125, 0.1209], ["As", 0.3858, 0.375, 0.1209], ["As", 0.1142, 0.625, 0.1209], ["As", 0.3858, 0.875, 0.1209], ["As", 0.6142, 0.125, 0.1209], ["As", 0.8858, 0.375, 0.1209], ["As", 0.6142, 0.625, 0.1209], ["As", 0.8858, 0.875, 0.1209], ["Al", 0.9975, 0.9974, 0.079], ["In", 0.2506, 0.2482, 0.0808], ["Al", 0.9954, 0.5028, 0.0798], ["In", 0.2502, 0.7497, 0.0775], ["Al", 0.4975, 0.9996, 0.0819], ["In", 0.758, 0.2456, 0.0808], ["Al", 0.4952, 0.5049, 0.0822], ["In", 0.7542, 0.7489, 0.0785], ["As", 0.1229, 0.3831, 0.0405], ["As", 0.3792, 0.1123, 0.0412], ["As", 0.11, 0.8725, 0.0357], ["As", 0.3929, 0.6247, 0.0366], ["As", 0.6142, 0.3794, 0.0467], ["As", 0.9002, 0.1329, 0.0374], ["As", 0.6087, 0.88, 0.0392], ["As", 0.8941, 0.6295, 0.0352], ["Al", 0.0654, 0.2628, 0.9868], ["In", 0.2324, 0.0089, 0.994], ["Al", 0.0668, 0.7841, 0.9729], ["In", 0.2845, 0.4699, 0.9958], ["Al", 0.5021, 0.2487, 0.0096], ["In", 0.7282, 0.036, 0.0063], ["Al", 0.5165, 0.7425, 0.9951], ["In", 0.7146, 0.5323, 0.0066], ["O", 0.9624, 0.9636, 0.6061], ["Ca", 0.761, 0.5096, 0.4434], ["O", 0.6128, 0.3393, 0.4918], ["O", 0.2146, 0.4967, 0.5015], ["Ca", 0.5001, 0.0042, 0.9591], ["Ca", 0.9866, 0.699, 0.8995], ["Ca", 0.8295, 0.1099, 0.8767], ["O", 0.8625, 0.9175, 0.6779], ["Ca", 0.0261, 0.0605, 0.7363], ["O", 0.8287, 0.2351, 0.4499], ["O", 0.8011, 0.2673, 0.5678], ["O", 0.1084, 0.6495, 0.9574], ["O", 0.001, 0.781, 0.8428], ["O", 0.4107, 0.3366, 0.9846], ["Ca", 0.2964, 0.5483, 0.4524], ["O", 0.0996, 0.05, 0.6768], ["O", 0.1714, 0.3128, 0.8761], ["Ca", 0.8978, 0.5701, 0.6697], ["O", 0.5998, 0.1625, 0.985], ["O", 0.3895, 0.2274, 0.5236], ["O", 0.1634, 0.8785, 0.9495], ["O", 0.1281, 0.0397, 0.7898], ["Ca", 0.5004, 0.0295, 0.6036], ["Ca", 0.2877, 0.7179, 0.935], ["Ca", 0.7882, 0.7176, 0.5073], ["Ca", 0.3774, 0.5409, 0.7702], ["Ca", 0.2424, 0.0415, 0.4457], ["Ca", 0.2209, 0.3083, 0.5068], ["Ca", 0.3025, 0.0666, 0.5423], ["O", 0.9458, 0.2125, 0.712], ["O", 0.7846, 0.9771, 0.8393], ["Ca", 0.6833, 0.9935, 0.6693], ["O", 0.971, 0.4971, 0.9078], ["Ca", 0.7711, 0.5083, 0.9046], ["Ca", 0.6857, 0.3313, 0.6189], ["O", 0.6359, 0.6713, 0.9788], ["Ca", 0.3292, 0.4254, 0.6808], ["Ca", 0.0087, 0.7256, 0.5684], ["Ca", 0.578, 0.5184, 0.7002], ["O", 0.4521, 0.3016, 0.9021], ["O", 0.5835, 0.7321, 0.5133], ["Ca", 0.5356, 0.9459, 0.5055], ["O", 0.8944, 0.9581, 0.7652], ["Ca", 0.9594, 0.013, 0.9527], ["Ca", 0.55, 0.7341, 0.4524], ["Ca", 0.5984, 0.7819, 0.5742], ["O", 0.9537, 0.4725, 0.438], ["O", 0.6491, 0.0805, 0.5245], ["O", 0.2082, 0.7299, 0.5669], ["O", 0.9077, 0.6457, 0.7246], ["O", 0.3328, 0.5321, 0.9431], ["O", 0.934, 0.2961, 0.9667], ["O", 0.937, 0.8168, 0.9518], ["Ca", 0.7682, 0.2682, 0.7158], ["O", 0.7124, 0.1854, 0.6638], ["Ca", 0.4784, 0.806, 0.6769], ["Ca", 0.751, 0.7971, 0.9425], ["O", 0.332, 0.0654, 0.9477], ["O", 0.9825, 0.504, 0.7969], ["Ca", 0.7505, 0.2642, 0.9545], ["Ca", 0.9943, 0.3201, 0.572], ["Ca", 0.1735, 0.4861, 0.908], ["O", 0.2066, 0.639, 0.767], ["Ca", 0.1073, 0.0839, 0.6052], ["O", 0.9948, 0.7004, 0.6347], ["O", 0.7953, 0.518, 0.507], ["O", 0.2967, 0.0369, 0.6069], ["O", 0.273, 0.0779, 0.8546], ["Ca", 0.48, 0.5322, 0.6096], ["Ca", 0.7999, 0.3178, 0.5062], ["O", 0.3009, 0.2431, 0.6658], ["O", 0.1462, 0.6112, 0.4193], ["Ca", 0.5696, 0.2556, 0.5458], ["O", 0.6285, 0.9147, 0.4513], ["O", 0.7134, 0.4367, 0.8189], ["O", 0.0081, 0.312, 0.5038], ["O", 0.4683, 0.6495, 0.8118], ["Ca", 0.5093, 0.4547, 0.9401], ["Ca", 0.9091, 0.1115, 0.6568], ["O", 0.2713, 0.8383, 0.6712], ["O", 0.8829, 0.916, 0.428], ["O", 0.6392, 0.1706, 0.7557], ["Ca", 0.2821, 0.8061, 0.514], ["O", 0.7585, 0.0059, 0.9487], ["Ca", 0.322, 0.2685, 0.6034], ["Ca", 0.9827, 0.9542, 0.8181], ["Ca", 0.7802, 0.0869, 0.7896], ["Ca", 0.575, 0.3511, 0.7728], ["Ca", 0.834, 0.8313, 0.6207], ["O", 0.6738, 0.94, 0.6081], ["O", 0.7892, 0.6982, 0.8907], ["Ca", 0.4787, 0.2365, 0.4649], ["O", 0.8967, 0.0068, 0.5124], ["O", 0.1185, 0.471, 0.6848], ["O", 0.4868, 0.0268, 0.6728], ["Ca", 0.285, 0.9632, 0.8074], ["O", 0.4803, 0.7277, 0.6203], ["O", 0.7442, 0.6922, 0.4472], ["O", 0.6263, 0.8741, 0.7182], ["Ca", 0.5991, 0.3471, 0.8629], ["Ca", 0.7942, 0.0575, 0.5637], ["Ca", 0.064, 0.5446, 0.7409], ["O", 0.9853, 0.7189, 0.5074], ["O", 0.1534, 0.1912, 0.5554], ["Ca", 0.7622, 0.0535, 0.4702], ["Ca", 0.3083, 0.2538, 0.9399], ["O", 0.5087, 0.2156, 0.6052], ["Ca", 0.0517, 0.8681, 0.6614], ["O", 0.6012, 0.4632, 0.5688], ["Ca", 0.1084, 0.6373, 0.8215], ["O", 0.1844, 0.9675, 0.501], ["O", 0.9151, 0.187, 0.8244], ["Ca", 0.3989, 0.5496, 0.8585], ["O", 0.5752, 0.5204, 0.8859], ["Ca", 0.8151, 0.8217, 0.732], ["Ca", 0.0446, 0.1174, 0.5075], ["Ca", 0.3451, 0.26, 0.8545], ["Ca", 0.7891, 0.5313, 0.5764], ["Ca", 0.9922, 0.4971, 0.9708], ["Ca", 0.0046, 0.883, 0.4802], ["O", 0.1128, 0.1286, 0.9726], ["O", 0.3342, 0.7433, 0.4553], ["O", 0.7864, 0.2969, 0.8922], ["O", 0.4438, 0.3886, 0.8218], ["Ca", 0.8858, 0.3742, 0.8304], ["O", 0.0123, 0.0881, 0.8955], ["Ca", 0.3167, 0.828, 0.6052], ["Ca", 0.1005, 0.2726, 0.6789], ["O", 0.449, 0.8175, 0.9606], ["Ca", 0.5912, 0.5171, 0.5101], ["O", 0.0211, 0.2399, 0.6262], ["O", 0.3946, 0.9084, 0.761], ["O", 0.7052, 0.4436, 0.9574], ["Ca", 0.5064, 0.2292, 0.6681], ["O", 0.0324, 0.5177, 0.5716], ["Ca", 0.0063, 0.5243, 0.4987], ["O", 0.3894, 0.3916, 0.4237], ["Ca", 0.8094, 0.553, 0.7691], ["O", 0.7193, 0.7135, 0.7892], ["O", 0.2251, 0.6338, 0.8742], ["O", 0.51, 0.4169, 0.6552], ["O", 0.5503, 0.5454, 0.444], ["O", 0.4186, 0.907, 0.5533], ["Ca", 0.2212, 0.5462, 0.5579], ["O", 0.766, 0.4958, 0.6367], ["O", 0.4434, 0.4126, 0.7312], ["Ca", 0.0111, 0.2808, 0.441], ["Ca", 0.6358, 0.6049, 0.8341], ["Ca", 0.5235, 0.025, 0.7357], ["O", 0.792, 0.7215, 0.5712], ["O", 0.0474, 0.0701, 0.4416], ["Ca", 0.1937, 0.0202, 0.9072], ["Ca", 0.2863, 0.7723, 0.7304], ["O", 0.4292, 0.0307, 0.4566], ["O", 0.4488, 0.6695, 0.7214], ["O", 0.7064, 0.4364, 0.7343], ["Ca", 0.5429, 0.768, 0.7671], ["O", 0.1479, 0.3625, 0.9583], ["Ca", 0.8079, 0.7947, 0.8372], ["Ca", 0.0004, 0.295, 0.9086], ["O", 0.2909, 0.4671, 0.6102], ["Ca", 0.1031, 0.17, 0.8372], ["Ca", 0.2899, 0.0403, 0.6694], ["O", 0.2184, 0.2334, 0.4504], ["Ca", 0.1235, 0.5528, 0.6298], ["O", 0.6152, 0.1368, 0.4273]]}, "structure_after_r2scan": {"lattice_angstrom": [[11.771, 0.0, 0.0], [0.0, 11.771, 0.0], [0.0, 0.0, 36.508]], "sites_fractional": [["Al", 0.9694, 0.9965, 0.4045], ["In", 0.2671, 0.2717, 0.3968], ["Al", 0.0212, 0.5287, 0.4032], ["In", 0.2459, 0.7373, 0.4036], ["Al", 0.5297, 0.9961, 0.4234], ["In", 0.7269, 0.2198, 0.4011], ["Al", 0.4912, 0.4684, 0.4051], ["In", 0.7645, 0.7861, 0.4026], ["As", 0.1066, 0.3777, 0.362], ["As", 0.3949, 0.1205, 0.3658], ["As", 0.1158, 0.8812, 0.3672], ["As", 0.3934, 0.6204, 0.3642], ["As", 0.6204, 0.3724, 0.3626], ["As", 0.8819, 0.1241, 0.3597], ["As", 0.6002, 0.8775, 0.365], ["As", 0.8893, 0.6393, 0.3636], ["Al", 0.9993, 0.2496, 0.3214], ["In", 0.2547, 0.0063, 0.3241], ["Al", 0.0049, 0.7541, 0.3228], ["In", 0.2515, 0.5018, 0.3228], ["Al", 0.497, 0.2464, 0.3229], ["In", 0.7414, 0.9926, 0.3224], ["Al", 0.5005, 0.7492, 0.3229], ["In", 0.7566, 0.507, 0.3234], ["As", 0.1142, 0.125, 0.2821], ["As", 0.3858, 0.375, 0.2821], ["As", 0.1142, 0.625, 0.2821], ["As", 0.3858, 0.875, 0.2821], ["As", 0.6142, 0.125, 0.2821], ["As", 0.8858, 0.375, 0.2821], ["As", 0.6142, 0.625, 0.2821], ["As", 0.8858, 0.875, 0.2821], ["Al", 0.0, 0.0, 0.2418], ["In", 0.25, 0.25, 0.2418], ["Al", 0.0, 0.5, 0.2418], ["In", 0.25, 0.75, 0.2418], ["Al", 0.5, 0.0, 0.2418], ["In", 0.75, 0.25, 0.2418], ["Al", 0.5, 0.5, 0.2418], ["In", 0.75, 0.75, 0.2418], ["As", 0.1142, 0.375, 0.2015], ["As", 0.3858, 0.125, 0.2015], ["As", 0.1142, 0.875, 0.2015], ["As", 0.3858, 0.625, 0.2015], ["As", 0.6142, 0.375, 0.2015], ["As", 0.8858, 0.125, 0.2015], ["As", 0.6142, 0.875, 0.2015], ["As", 0.8858, 0.625, 0.2015], ["Al", 0.0, 0.25, 0.1612], ["In", 0.25, 0.0, 0.1612], ["Al", 0.0, 0.75, 0.1612], ["In", 0.25, 0.5, 0.1612], ["Al", 0.5, 0.25, 0.1612], ["In", 0.75, 0.0, 0.1612], ["Al", 0.5, 0.75, 0.1612], ["In", 0.75, 0.5, 0.1612], ["As", 0.1142, 0.125, 0.1209], ["As", 0.3858, 0.375, 0.1209], ["As", 0.1142, 0.625, 0.1209], ["As", 0.3858, 0.875, 0.1209], ["As", 0.6142, 0.125, 0.1209], ["As", 0.8858, 0.375, 0.1209], ["As", 0.6142, 0.625, 0.1209], ["As", 0.8858, 0.875, 0.1209], ["Al", 0.9968, 0.9984, 0.0789], ["In", 0.2493, 0.2496, 0.081], ["Al", 0.9953, 0.5029, 0.0791], ["In", 0.2495, 0.7503, 0.0783], ["Al", 0.4976, 0.9999, 0.0815], ["In", 0.7588, 0.245, 0.0815], ["Al", 0.4956, 0.5044, 0.0821], ["In", 0.7543, 0.7481, 0.079], ["As", 0.1222, 0.3818, 0.0393], ["As", 0.379, 0.1153, 0.0413], ["As", 0.1105, 0.8726, 0.0369], ["As", 0.391, 0.6253, 0.0377], ["As", 0.6154, 0.3781, 0.0474], ["As", 0.9013, 0.1357, 0.0377], ["As", 0.6109, 0.8798, 0.0392], ["As", 0.8915, 0.6297, 0.0352], ["Al", 0.0651, 0.2621, 0.9851], ["In", 0.234, 0.008, 0.9945], ["Al", 0.0664, 0.7877, 0.9745], ["In", 0.2843, 0.4737, 0.9956], ["Al", 0.5028, 0.2515, 0.0098], ["In", 0.7275, 0.0404, 0.0067], ["Al", 0.5135, 0.7415, 0.9964], ["In", 0.7125, 0.5289, 0.0061], ["O", 0.9797, 0.9022, 0.6025], ["Ca", 0.7565, 0.5028, 0.4417], ["O", 0.5963, 0.3214, 0.4916], ["O", 0.2018, 0.4764, 0.5006], ["Ca", 0.4991, 0.001, 0.9613], ["Ca", 0.9838, 0.7018, 0.9014], ["Ca", 0.8229, 0.0955, 0.8764], ["O", 0.8449, 0.8975, 0.6745], ["Ca", 0.0181, 0.0478, 0.7378], ["O", 0.8171, 0.2173, 0.4494], ["O", 0.7873, 0.2341, 0.5643], ["O", 0.1065, 0.6519, 0.9595], ["O", 0.9751, 0.7605, 0.8417], ["O", 0.4136, 0.3416, 0.9845], ["Ca", 0.284, 0.5316, 0.4519], ["O", 0.0828, 0.0265, 0.6776], ["O", 0.1511, 0.3197, 0.8701], ["Ca", 0.8846, 0.5442, 0.6702], ["O", 0.5989, 0.1634, 0.9851], ["O", 0.3709, 0.2065, 0.5238], ["O", 0.1634, 0.88, 0.9502], ["O", 0.1159, 0.0198, 0.7919], ["Ca", 0.4842, 0.0089, 0.6012], ["Ca", 0.2826, 0.7204, 0.9371], ["Ca", 0.7787, 0.7041, 0.5076], ["Ca", 0.3552, 0.5311, 0.7722], ["Ca", 0.2284, 0.0288, 0.4445], ["Ca", 0.2028, 0.2883, 0.5066], ["Ca", 0.284, 0.0443, 0.5413], ["O", 0.93, 0.1953, 0.7122], ["O", 0.7725, 0.9595, 0.839], ["Ca", 0.6655, 0.973, 0.6663], ["O", 0.9665, 0.5003, 0.91], ["Ca", 0.7668, 0.5143, 0.9046], ["Ca", 0.6847, 0.3039, 0.6153], ["O", 0.6297, 0.6665, 0.9796], ["Ca", 0.3092, 0.4035, 0.6797], ["Ca", 0.0037, 0.7264, 0.5689], ["Ca", 0.5461, 0.505, 0.703], ["O", 0.4367, 0.3091, 0.9008], ["O", 0.5728, 0.7139, 0.5123], ["Ca", 0.5157, 0.9261, 0.5029], ["O", 0.881, 0.9449, 0.7623], ["Ca", 0.958, 0.0182, 0.9536], ["Ca", 0.5426, 0.7174, 0.4514], ["Ca", 0.5838, 0.761, 0.573], ["O", 0.9475, 0.4581, 0.4371], ["O", 0.627, 0.0609, 0.522], ["O", 0.1983, 0.7084, 0.566], ["O", 0.8922, 0.6314, 0.724], ["O", 0.3301, 0.5354, 0.9419], ["O", 0.9323, 0.2917, 0.9655], ["O", 0.9377, 0.8247, 0.9544], ["Ca", 0.7515, 0.2551, 0.714], ["O", 0.698, 0.1638, 0.6632], ["Ca", 0.46, 0.788, 0.6768], ["Ca", 0.7524, 0.7992, 0.9482], ["O", 0.3348, 0.0637, 0.9478], ["O", 0.9643, 0.486, 0.795], ["Ca", 0.749, 0.261, 0.9536], ["Ca", 0.9778, 0.2925, 0.5712], ["Ca", 0.1658, 0.4848, 0.9077], ["O", 0.1856, 0.6261, 0.7669], ["Ca", 0.0908, 0.0537, 0.6041], ["O", 0.9784, 0.6709, 0.6347], ["O", 0.7852, 0.5013, 0.5056], ["O", 0.2819, 0.017, 0.606], ["O", 0.2676, 0.0833, 0.8546], ["Ca", 0.4653, 0.5077, 0.6085], ["Ca", 0.785, 0.3, 0.5043], ["O", 0.2843, 0.222, 0.6644], ["O", 0.1375, 0.603, 0.4191], ["Ca", 0.5517, 0.2362, 0.5444], ["O", 0.6124, 0.9, 0.4493], ["O", 0.6966, 0.4025, 0.8145], ["O", 0.9949, 0.2902, 0.503], ["O", 0.4406, 0.652, 0.8122], ["Ca", 0.507, 0.4597, 0.9396], ["Ca", 0.8944, 0.0892, 0.6604], ["O", 0.2585, 0.8191, 0.6714], ["O", 0.8719, 0.9072, 0.4258], ["O", 0.624, 0.1546, 0.7544], ["Ca", 0.2664, 0.7856, 0.5128], ["O", 0.7588, 0.0119, 0.9491], ["Ca", 0.3031, 0.2434, 0.601], ["Ca", 0.9641, 0.9313, 0.8163], ["Ca", 0.7654, 0.0691, 0.7885], ["Ca", 0.5578, 0.3311, 0.7714], ["Ca", 0.8216, 0.8078, 0.6192], ["O", 0.662, 0.9224, 0.6053], ["O", 0.7906, 0.7017, 0.8986], ["Ca", 0.4633, 0.2209, 0.4639], ["O", 0.8778, 0.9791, 0.5108], ["O", 0.098, 0.4474, 0.6837], ["O", 0.4711, 0.0069, 0.6705], ["Ca", 0.2797, 0.9601, 0.8087], ["O", 0.4675, 0.706, 0.6203], ["O", 0.7404, 0.6852, 0.4471], ["O", 0.6124, 0.8588, 0.7178], ["Ca", 0.5923, 0.3384, 0.8646], ["Ca", 0.7685, 0.0357, 0.5598], ["Ca", 0.0491, 0.5282, 0.7399], ["O", 0.9757, 0.7026, 0.5078], ["O", 0.1357, 0.1659, 0.555], ["Ca", 0.7473, 0.0336, 0.4675], ["Ca", 0.3097, 0.2521, 0.9423], ["O", 0.4934, 0.1957, 0.6034], ["Ca", 0.0402, 0.8394, 0.6604], ["O", 0.595, 0.4428, 0.569], ["Ca", 0.0872, 0.6207, 0.8216], ["O", 0.1691, 0.9474, 0.4992], ["O", 0.9018, 0.1646, 0.8224], ["Ca", 0.386, 0.5595, 0.862], ["O", 0.5761, 0.5181, 0.8839], ["Ca", 0.8016, 0.808, 0.7295], ["Ca", 0.0249, 0.0943, 0.5067], ["Ca", 0.3284, 0.2699, 0.8528], ["Ca", 0.7901, 0.5138, 0.5745], ["Ca", 0.9916, 0.4975, 0.9717], ["Ca", 0.9917, 0.8613, 0.4775], ["O", 0.1172, 0.1286, 0.972], ["O", 0.3282, 0.7257, 0.4555], ["O", 0.7844, 0.2893, 0.8904], ["O", 0.438, 0.4002, 0.8214], ["Ca", 0.8702, 0.3505, 0.827], ["O", 0.0076, 0.0877, 0.8955], ["Ca", 0.3035, 0.8063, 0.6044], ["Ca", 0.083, 0.2509, 0.6769], ["O", 0.4434, 0.8162, 0.9623], ["Ca", 0.5853, 0.4996, 0.5099], ["O", 0.0015, 0.2067, 0.6252], ["O", 0.3807, 0.9018, 0.7607], ["O", 0.7007, 0.4407, 0.9565], ["Ca", 0.4929, 0.2111, 0.6644], ["O", 0.0191, 0.4899, 0.5686], ["Ca", 0.9944, 0.5067, 0.4996], ["O", 0.3826, 0.3832, 0.4226], ["Ca", 0.7946, 0.538, 0.7675], ["O", 0.6983, 0.6899, 0.791], ["O", 0.2101, 0.6356, 0.8747], ["O", 0.4935, 0.4022, 0.6563], ["O", 0.5531, 0.53, 0.4427], ["O", 0.4034, 0.886, 0.5521], ["Ca", 0.2064, 0.5253, 0.5569], ["O", 0.7896, 0.4484, 0.6312], ["O", 0.4167, 0.3994, 0.733], ["Ca", 0.9999, 0.2657, 0.4406], ["Ca", 0.5998, 0.5626, 0.8243], ["Ca", 0.5098, 0.0115, 0.7331], ["O", 0.7753, 0.7024, 0.5706], ["O", 0.0355, 0.0594, 0.4414], ["Ca", 0.1922, 0.0248, 0.9085], ["Ca", 0.2692, 0.7625, 0.7323], ["O", 0.4146, 0.0167, 0.4538], ["O", 0.4312, 0.6591, 0.7237], ["O", 0.6856, 0.4241, 0.7324], ["Ca", 0.5265, 0.7609, 0.7678], ["O", 0.1466, 0.3603, 0.9564], ["Ca", 0.7805, 0.7734, 0.8416], ["Ca", 0.9904, 0.2986, 0.9069], ["O", 0.2745, 0.4421, 0.6087], ["Ca", 0.089, 0.1564, 0.8378], ["Ca", 0.2742, 0.0208, 0.6682], ["O", 0.212, 0.2212, 0.4491], ["Ca", 0.0989, 0.5223, 0.6271], ["O", 0.6042, 0.1234, 0.4263]]}, "definitions": "The barrier for holes is the channel's valence edge less the insulator's, and that for electrons is the insulator's conduction edge less the channel's. By our own rule, the glass's valence edge passes over one filled level for every 20 anions, which in oxides usually puts it 0.2 to 0.7 eV under the highest, and with nitrogen can put it further. Its conduction edge passes over up to as many empty levels that are spread over fewer than ten atoms.", "run_times": ["r²SCAN and HSE06 on the channel's crystal in our DFT code (8 atoms): 322 s on 16 vCPUs (Intel Xeon).", "melt, quench and vibrations of the glass with PET-MAD, 6 runs (112 atoms): 1,870 to 2,284 s each on 4 vCPUs (AMD EPYC).", "r²SCAN relaxation of the glass in our DFT code, 6 runs (112 atoms): 133 to 741 s each on 16 vCPUs (AMD EPYC).", "levels of the glass in our DFT code, once with HSE06 and twice with dielectric-dependent PBE0, 6 runs (112 atoms): 326 to 710 s each on 16 vCPUs (AMD EPYC, Intel Xeon).", "melt and quench of the insulator on the channel with PET-MAD, 10 runs (254 atoms): 543 to 1,262 s each on 16 vCPUs (AMD EPYC, Intel Xeon).", "r²SCAN relaxation of the stack in our DFT code, 10 runs (254 atoms): 312 to 1,123 s each on 16 vCPUs (AMD EPYC, Intel Xeon)."]}